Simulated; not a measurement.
{"formula": "Ba3YPtRuO9", "space_group": "C2/m", "property": "infrared spectrum", "method": {"name": "r²SCAN, from the harmonic vibrations at Γ and the Born charges, with those charges from Berry phases, and with the electronic permittivity in HSE06", "program": "dft", "known_error": "In our tests of r²SCAN on 200 measured infrared and Raman lines of 41 crystals, half of the frequencies were within 1.6% and nine in ten within 7%, soft ones worst, but no intensity was compared with a measurement; none of those tests was on a magnet."}, "notes": ["In our tests HSE06's electronic permittivity was 5% below the measured one in MnO, and 7 to 25% below PBEsol+U's in four oxides.", "By symmetry, the optical modes are 25Ag + 17Bg, seen in Raman spectra alone; and 18Au + 27Bu, seen in infrared spectra alone.", "Only a few kinds of bond are examined in naming a mode's motion, so it may also stretch others.", "The lines are at their harmonic, transverse frequencies. Stability away from Γ wasn't calculated. Intensities are areas, averaged over directions and for a mole of the formula as it's written. A relative one has the largest as 100, and is null where symmetry forbids the line. Brackets give the direction of the field that is absorbed. Only the main shares of the kinetic energy are given.", "The values leave out spin–orbit coupling.", "The remaining notes are on the crystal's structure and ground state.", "With spin–orbit coupling a gap in r²SCAN is usually too narrow, so it needn't be nearer the real one than the gap without.", "The magnetic orders were compared without spin–orbit coupling, which is strong on Ru, and can change which is lowest.", "r²SCAN can choose the wrong magnetic order, or give one to a crystal that really has none."], "caution": "The crystal's structure or ground state is in some doubt; see the notes after the results.", "structure": {"cell": {"a": 10.204, "b": 5.895, "c": 14.769, "beta": 91.3}, "sites": [["Ba", "4i", 0.0027, 0, 0.242], ["Ba", "4i", 0.3303, 0, 0.3988], ["Ba", "4i", 0.3365, 0, 0.0847], ["Y", "2a", 0, 0, 0], ["Y", "2c", 0, 0, 0.5], ["Pt", "4i", 0.3282, 0, 0.8365], ["Ru", "4i", 0.3394, 0, 0.656], ["O", "4i", 0.1658, 0, 0.9079], ["O", "4i", 0.1904, 0, 0.5752], ["O", "4i", 0.4841, 0, 0.7517], ["O", "8j", 0.075, 0.2634, 0.4088], ["O", "8j", 0.096, 0.2622, 0.0834], ["O", "8j", 0.2424, 0.2746, 0.2592]], "relaxed_in": "r²SCAN", "starting_structure": "a calculated one from the Materials Project"}, "values": {"infrared_active_lines": 45, "strongest_line_cm-1": 657, "its_intensity_km_per_mol": 2190, "total_intensity_km_per_mol": 14313, "highest_polar_longitudinal_frequency_cm-1": 768, "lines": [{"frequency_cm-1": 42, "symmetry": "Bu (⊥ b)", "relative_intensity": 0, "raman_active": false, "kinetic_energy": "Ba 41%, O 25%"}, {"frequency_cm-1": 49, "symmetry": "Au (∥ b)", "relative_intensity": 0, "raman_active": false, "kinetic_energy": "Ba 39%, O 25%"}, {"frequency_cm-1": 56, "symmetry": "Bg", "relative_intensity": null, "raman_active": true, "kinetic_energy": "O 51%, Ba 31%, Ru 17%"}, {"frequency_cm-1": 61, "symmetry": "Ag", "relative_intensity": null, "raman_active": true, "kinetic_energy": "Ba 71%, Pt 16%"}, {"frequency_cm-1": 65, "symmetry": "Bg", "relative_intensity": null, "raman_active": true, "kinetic_energy": "O 69%, Ba 25%"}, {"frequency_cm-1": 68, "symmetry": "Ag", "relative_intensity": null, "raman_active": true, "kinetic_energy": "Ba 96%"}, {"frequency_cm-1": 70, "symmetry": "Bu (⊥ b)", "relative_intensity": 8, "raman_active": false, "kinetic_energy": "Ba 78%"}, {"frequency_cm-1": 72, "symmetry": "Bg", "relative_intensity": null, "raman_active": true, "kinetic_energy": "O 49%, Ba 33%, Pt 17%"}, {"frequency_cm-1": 77, "symmetry": "Ag", "relative_intensity": null, "raman_active": true, "kinetic_energy": "Ba 80%"}, {"frequency_cm-1": 79, "symmetry": "Ag", "relative_intensity": null, "raman_active": true, "kinetic_energy": "Ba 64%, O 25%"}, {"frequency_cm-1": 82, "symmetry": "Bu (⊥ b)", "relative_intensity": 5, "raman_active": false, "kinetic_energy": "Ba 80%"}, {"frequency_cm-1": 83, "symmetry": "Bu (⊥ b)", "relative_intensity": 0, "raman_active": false, "kinetic_energy": "Ba 96%"}, {"frequency_cm-1": 90, "symmetry": "Au (∥ b)", "relative_intensity": 1, "raman_active": false, "kinetic_energy": "Ba 92%"}, {"frequency_cm-1": 94, "symmetry": "Ag", "relative_intensity": null, "raman_active": true, "kinetic_energy": "Ba 91%"}, {"frequency_cm-1": 97, "symmetry": "Bu (⊥ b)", "relative_intensity": 5, "raman_active": false, "kinetic_energy": "Ba 74%"}, {"frequency_cm-1": 99, "symmetry": "Bg", "relative_intensity": null, "raman_active": true, "kinetic_energy": "Ba 86%"}, {"frequency_cm-1": 99, "symmetry": "Au (∥ b)", "relative_intensity": 5, "raman_active": false, "kinetic_energy": "Ba 59%, Pt 21%, O 17%"}, {"frequency_cm-1": 101, "symmetry": "Bg", "relative_intensity": null, "raman_active": true, "kinetic_energy": "Ba 91%"}, {"frequency_cm-1": 102, "symmetry": "Ag", "relative_intensity": null, "raman_active": true, "kinetic_energy": "Ba 83%"}, {"frequency_cm-1": 107, "symmetry": "Bu (⊥ b)", "relative_intensity": 10, "raman_active": false, "kinetic_energy": "Ba 64%, Pt 20%"}, {"frequency_cm-1": 108, "symmetry": "Au (∥ b)", "relative_intensity": 16, "raman_active": false, "kinetic_energy": "Ba 58%, O 24%"}, {"frequency_cm-1": 113, "symmetry": "Bg", "relative_intensity": null, "raman_active": true, "kinetic_energy": "O 43%, Ba 30%, Pt 21%"}, {"frequency_cm-1": 113, "symmetry": "Ag", "relative_intensity": null, "raman_active": true, "kinetic_energy": "Ba 75%, O 18%"}, {"frequency_cm-1": 114, "symmetry": "Bu (⊥ b)", "relative_intensity": 8, "raman_active": false, "kinetic_energy": "Ba 63%, O 22%"}, {"frequency_cm-1": 119, "symmetry": "Ag", "relative_intensity": null, "raman_active": true, "kinetic_energy": "Pt 31%, O 30%, Ba 25%"}, {"frequency_cm-1": 122, "symmetry": "Au (∥ b)", "relative_intensity": 0, "raman_active": false, "kinetic_energy": "O 99%"}, {"frequency_cm-1": 135, "symmetry": "Ag", "relative_intensity": null, "raman_active": true, "kinetic_energy": "Pt 44%, Ru 24%, O 23%"}, {"frequency_cm-1": 149, "symmetry": "Bg", "relative_intensity": null, "raman_active": true, "kinetic_energy": "O 88%"}, {"frequency_cm-1": 156, "symmetry": "Bg", "relative_intensity": null, "raman_active": true, "kinetic_energy": "O 87%"}, {"frequency_cm-1": 159, "symmetry": "Bu (⊥ b)", "relative_intensity": 3, "raman_active": false, "kinetic_energy": "Y 49%, O 19%, Pt 18%"}, {"frequency_cm-1": 168, "symmetry": "Ag", "relative_intensity": null, "raman_active": true, "kinetic_energy": "O 84%"}, {"frequency_cm-1": 183, "symmetry": "Au (∥ b)", "relative_intensity": 0, "raman_active": false, "kinetic_energy": "O 87%"}, {"frequency_cm-1": 189, "symmetry": "Bu (⊥ b)", "relative_intensity": 0, "raman_active": false, "kinetic_energy": "O 78%"}, {"frequency_cm-1": 195, "symmetry": "Au (∥ b)", "relative_intensity": 0, "raman_active": false, "kinetic_energy": "O 98%"}, {"frequency_cm-1": 214, "symmetry": "Au (∥ b)", "relative_intensity": 8, "raman_active": false, "kinetic_energy": "Y 61%, O 33%"}, {"frequency_cm-1": 218, "symmetry": "Bu (⊥ b)", "relative_intensity": 13, "raman_active": false, "kinetic_energy": "Y 68%, O 27%"}, {"frequency_cm-1": 228, "symmetry": "Au (∥ b)", "relative_intensity": 11, "raman_active": false, "kinetic_energy": "Y 77%, O 16%"}, {"frequency_cm-1": 231, "symmetry": "Bu (⊥ b)", "relative_intensity": 8, "raman_active": false, "kinetic_energy": "Y 72%, O 18%"}, {"frequency_cm-1": 231, "symmetry": "Bu (⊥ b)", "relative_intensity": 25, "raman_active": false, "kinetic_energy": "Y 80%"}, {"frequency_cm-1": 231, "symmetry": "Ag", "relative_intensity": null, "raman_active": true, "kinetic_energy": "Ru 39%, O 31%, Pt 30%"}, {"frequency_cm-1": 251, "symmetry": "Bg", "relative_intensity": null, "raman_active": true, "kinetic_energy": "O 51%, Ru 33%, Pt 16%"}, {"frequency_cm-1": 254, "symmetry": "Ag", "relative_intensity": null, "raman_active": true, "kinetic_energy": "O 48%, Ru 31%, Pt 21%"}, {"frequency_cm-1": 258, "symmetry": "Bu (⊥ b)", "relative_intensity": 6, "raman_active": false, "kinetic_energy": "O 72%"}, {"frequency_cm-1": 260, "symmetry": "Au (∥ b)", "relative_intensity": 2, "raman_active": false, "kinetic_energy": "O 73%"}, {"frequency_cm-1": 261, "symmetry": "Bg", "relative_intensity": null, "raman_active": true, "kinetic_energy": "O 99%"}, {"frequency_cm-1": 268, "symmetry": "Au (∥ b)", "relative_intensity": 0, "raman_active": false, "kinetic_energy": "O 99%"}, {"frequency_cm-1": 277, "symmetry": "Bu (⊥ b)", "relative_intensity": 4, "raman_active": false, "kinetic_energy": "O 88%"}, {"frequency_cm-1": 283, "symmetry": "Au (∥ b)", "relative_intensity": 7, "raman_active": false, "kinetic_energy": "O 91%"}, {"frequency_cm-1": 283, "symmetry": "Bu (⊥ b)", "relative_intensity": 2, "raman_active": false, "kinetic_energy": "Y 35%, O 24%, Ru 20%"}, {"frequency_cm-1": 296, "symmetry": "Au (∥ b)", "relative_intensity": 0, "raman_active": false, "kinetic_energy": "O 65%, Ru 27%"}, {"frequency_cm-1": 302, "symmetry": "Bu (⊥ b)", "relative_intensity": 5, "raman_active": false, "kinetic_energy": "O 59%, Ru 30%"}, {"frequency_cm-1": 308, "symmetry": "Bg", "relative_intensity": null, "raman_active": true, "kinetic_energy": "O 95%"}, {"frequency_cm-1": 311, "symmetry": "Ag", "relative_intensity": null, "raman_active": true, "kinetic_energy": "O 96%"}, {"frequency_cm-1": 317, "symmetry": "Bu (⊥ b)", "relative_intensity": 44, "raman_active": false, "kinetic_energy": "O 80%"}, {"frequency_cm-1": 328, "symmetry": "Ag", "relative_intensity": null, "raman_active": true, "kinetic_energy": "O 88%"}, {"frequency_cm-1": 332, "symmetry": "Bg", "relative_intensity": null, "raman_active": true, "kinetic_energy": "O 91%"}, {"frequency_cm-1": 345, "symmetry": "Ag", "relative_intensity": null, "raman_active": true, "kinetic_energy": "O 95%"}, {"frequency_cm-1": 355, "symmetry": "Bg", "relative_intensity": null, "raman_active": true, "kinetic_energy": "O 84%"}, {"frequency_cm-1": 356, "symmetry": "Ag", "relative_intensity": null, "raman_active": true, "kinetic_energy": "O 87%"}, {"frequency_cm-1": 357, "symmetry": "Bu (⊥ b)", "relative_intensity": 6, "raman_active": false, "kinetic_energy": "O 84%"}, {"frequency_cm-1": 359, "symmetry": "Au (∥ b)", "relative_intensity": 6, "raman_active": false, "kinetic_energy": "O 80%, Ru 15%"}, {"frequency_cm-1": 366, "symmetry": "Bu (⊥ b)", "relative_intensity": 0, "raman_active": false, "kinetic_energy": "O 89%"}, {"frequency_cm-1": 371, "symmetry": "Ag", "relative_intensity": null, "raman_active": true, "kinetic_energy": "O 86%"}, {"frequency_cm-1": 424, "symmetry": "Au (∥ b)", "relative_intensity": 0, "raman_active": false, "kinetic_energy": "O 97%", "motion": "stretches Ru–O"}, {"frequency_cm-1": 426, "symmetry": "Bg", "relative_intensity": null, "raman_active": true, "kinetic_energy": "O 97%", "motion": "stretches Ru–O"}, {"frequency_cm-1": 428, "symmetry": "Bu (⊥ b)", "relative_intensity": 0, "raman_active": false, "kinetic_energy": "O 97%", "motion": "stretches Ru–O"}, {"frequency_cm-1": 429, "symmetry": "Ag", "relative_intensity": null, "raman_active": true, "kinetic_energy": "O 97%", "motion": "stretches Ru–O"}, {"frequency_cm-1": 485, "symmetry": "Bu (⊥ b)", "relative_intensity": 74, "raman_active": false, "kinetic_energy": "O 83%"}, {"frequency_cm-1": 517, "symmetry": "Au (∥ b)", "relative_intensity": 49, "raman_active": false, "kinetic_energy": "O 88%", "motion": "stretches Pt–O"}, {"frequency_cm-1": 519, "symmetry": "Bg", "relative_intensity": null, "raman_active": true, "kinetic_energy": "O 89%", "motion": "stretches Pt–O"}, {"frequency_cm-1": 520, "symmetry": "Ag", "relative_intensity": null, "raman_active": true, "kinetic_energy": "O 88%", "motion": "stretches Pt–O"}, {"frequency_cm-1": 520, "symmetry": "Bu (⊥ b)", "relative_intensity": 48, "raman_active": false, "kinetic_energy": "O 88%", "motion": "stretches Pt–O"}, {"frequency_cm-1": 534, "symmetry": "Ag", "relative_intensity": null, "raman_active": true, "kinetic_energy": "O 88%", "motion": "stretches Pt–O"}, {"frequency_cm-1": 578, "symmetry": "Bu (⊥ b)", "relative_intensity": 2, "raman_active": false, "kinetic_energy": "O 91%", "motion": "stretches Ru–O and Pt–O"}, {"frequency_cm-1": 579, "symmetry": "Ag", "relative_intensity": null, "raman_active": true, "kinetic_energy": "O 91%", "motion": "stretches Ru–O and Pt–O"}, {"frequency_cm-1": 608, "symmetry": "Au (∥ b)", "relative_intensity": 47, "raman_active": false, "kinetic_energy": "O 94%", "motion": "stretches Ru–O"}, {"frequency_cm-1": 610, "symmetry": "Bu (⊥ b)", "relative_intensity": 45, "raman_active": false, "kinetic_energy": "O 94%", "motion": "stretches Ru–O"}, {"frequency_cm-1": 614, "symmetry": "Bg", "relative_intensity": null, "raman_active": true, "kinetic_energy": "O 95%", "motion": "stretches Ru–O"}, {"frequency_cm-1": 615, "symmetry": "Ag", "relative_intensity": null, "raman_active": true, "kinetic_energy": "O 95%", "motion": "stretches Ru–O"}, {"frequency_cm-1": 657, "symmetry": "Bu (⊥ b)", "relative_intensity": 100, "raman_active": false, "kinetic_energy": "O 97%", "motion": "stretches Pt–O"}, {"frequency_cm-1": 663, "symmetry": "Bu (⊥ b)", "relative_intensity": 41, "raman_active": false, "kinetic_energy": "O 96%", "motion": "stretches Pt–O"}, {"frequency_cm-1": 665, "symmetry": "Au (∥ b)", "relative_intensity": 34, "raman_active": false, "kinetic_energy": "O 96%", "motion": "stretches Pt–O"}, {"frequency_cm-1": 672, "symmetry": "Ag", "relative_intensity": null, "raman_active": true, "kinetic_energy": "O 97%", "motion": "stretches Pt–O"}, {"frequency_cm-1": 674, "symmetry": "Bg", "relative_intensity": null, "raman_active": true, "kinetic_energy": "O 97%", "motion": "stretches Pt–O"}, {"frequency_cm-1": 746, "symmetry": "Bu (⊥ b)", "relative_intensity": 0, "raman_active": false, "kinetic_energy": "O 94%", "motion": "stretches Ru–O and Pt–O"}, {"frequency_cm-1": 767, "symmetry": "Ag", "relative_intensity": null, "raman_active": true, "kinetic_energy": "O 97%", "motion": "stretches Pt–O"}, {"frequency_cm-1": 803, "symmetry": "Ag", "relative_intensity": null, "raman_active": true, "kinetic_energy": "O 95%", "motion": "stretches Ru–O"}]}, "ground_state": {"method": "r²SCAN", "program": "dft", "energy_above_hull_meV_per_atom": 8, "magnetic_order": "antiferromagnetic"}, "notes_on_the_results": {"notes": ["The Born charges, as means over directions and each element's atoms, are 2.83 for Ba, 5.56 for Y, 2.30 for Pt, 5.11 for Ru and −2.38 for O. A line's dipole needn't follow from the mean Born charges, since their principal values run from 1.87 to 3.34 for Ba, from 4.22 to 6.84 for Ru and from −4.97 to −1.19 for O.", "The remaining notes are on the crystal's structure and ground state.", "The crystal's relaxation began in space group P-3m1 with 30 atoms in the primitive cell, and didn't keep that symmetry.", "The ground state's band edges weren't searched for again with spin–orbit coupling, so its gap with that may be too wide.", "Without a U, the gap in r²SCAN of a compound with moments on an open d shell can be several times too narrow."]}, "run_times": {"this_property": ["r²SCAN finite-difference Γ-point phonons with their ground state (60 atoms, 48 k-points, spin-polarised): 3.9 h on 16 vCPUs (Intel Xeon).", "r²SCAN single point with Berry-phase polarisation, 55 runs (60 atoms, 84 k-points, spin-polarised): 77 s to 11 min each on 16 vCPUs, summing to 4.5 h.", "HSE06 single point (60 atoms, 12 k-points, spin-polarised): 3.4 min on 16 vCPUs (Intel Xeon).", "HSE06 DFPT permittivity and Born charges with their ground state (60 atoms, 12 k-points, further k-points of its own for the field's response, spin-polarised): 69 min on 32 vCPUs (Intel Xeon).", "Together these used 172 vCPU-hours."]}}